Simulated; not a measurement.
{"formula": "LuCuS2", "space_group": "P3m1", "property": "surface energy and band edges", "of": {"face": "(1 0 -1 1)", "terminations": ["Cu, with S at 0.60 Å beneath it as cut", "S, with Lu at 0.30 Å beneath it as cut"]}, "method": {"name": "r²SCAN on a slab", "program": "dft"}, "notes": ["The cut breaks 7.5 Lu–S (2.62 to 2.75 Å) and 3.8 Cu–S (2.35 Å) bonds per nm², besides 7.5 Lu–Cu (3.26 Å) contacts, for the two new faces together.", "The slab's two sides differ, so its energy and stress are their means, and any pair of numbers is in the order of the terminations.", "The slab is bare and stoichiometric. A learned potential (PET-OMat) chose its cut.", "The remaining notes are on the crystal's structure and ground state.", "r²SCAN puts Cu's and Ag's filled d levels too high, so such a compound's gap is typically 0.6 to 1.1 eV too narrow, and can close."], "caution": "Some of these results are doubtful; see the notes after them.", "structure": {"cell": {"a": 3.839, "c": 6.069}, "sites": [["Lu", "1a", 0, 0, 0], ["Cu", "1b", "1/3", "2/3", 0.3935], ["S", "1b", "1/3", "2/3", 0.7696], ["S", "1c", "2/3", "1/3", 0.267]], "relaxed_in": "r²SCAN", "starting_structure": "a calculated one from the Materials Project", "slab": {"atoms": 28, "thickness_A": 20.4, "surface_cell": {"a": 3.84, "b": 7.18, "gamma": 74.5}}}, "values": {"mean_surface_energy_J_per_m2": null, "ionisation_energy_eV": null, "electron_affinity_eV": null}, "ground_state": {"method": "r²SCAN", "program": "dft", "energy_above_hull_meV_per_atom": 0, "magnetic_order": "none"}, "notes_on_the_results": {"notes": ["As cut, the slab seems to have an electric field inside, from a polar cut or from charge that passes between its sides, and it wasn't relaxed. Another termination of this face needn't have one. Such a field tilts a slab's levels, and makes its energy depend on its thickness. So its figures are unreliable, and none is given as a value."], "on_the_method": {"known_error": "None applies, since it gives no value."}}, "run_times": {"this_property": ["The learned potential PET-OMat, first guess at the structure, which DFT may not use (4 atoms): 18 s on 4 vCPUs (AMD EPYC).", "The learned potential PET-OMat, screening and relaxations of candidate slabs, 5 runs (at most 128 atoms): from 30 s (1 face) to 1.8 min (12 faces) on 16 vCPUs, summing to 4.6 min.", "r²SCAN single point, 17 runs: from 22 s (28 atoms, 18 k-points, cell with vacuum) to 8.6 min (80 atoms, 45 k-points, cell with vacuum) on 16 vCPUs (Intel Xeon), summing to 33 min.", "r²SCAN single point, 13 runs: from 6 s (4 atoms, 198 k-points) to 2.4 min (4 atoms, 2,760 k-points) on 4 vCPUs, summing to 12 min.", "r²SCAN relaxation in a fixed cell, 6 runs (cell with vacuum): from 32 s (28 atoms, 10 k-points, 5 steps) to 3.5 min (80 atoms, 6 k-points, 6 steps) on 16 vCPUs (Intel Xeon), summing to 8.7 min.", "r²SCAN single point with band energies, 3 runs (cell with vacuum): from 87 s (40 atoms, 18 k-points, bands at 21 k-points) to 5.4 min (80 atoms, 16 k-points, bands at 15 k-points) on 16 vCPUs (Intel Xeon), summing to 11 min.", "r²SCAN single point with band energies (4 atoms, 144 k-points, bands at 1 k-point): 5 s on 4 vCPUs (Intel Xeon).", "HSE06 single point with band energies (4 atoms, 144 k-points, bands at 1 k-point): 13 s on 16 vCPUs (Intel Xeon).", "HSE06 single point, 3 runs (cell with vacuum): from 1.9 min (28 atoms, 4 k-points) to 6.0 min (56 atoms, 5 k-points) on 16 vCPUs (Intel Xeon), summing to 11 min.", "Together these used 19 vCPU-hours.", "These runs were for 6 cuts of its faces together."]}}